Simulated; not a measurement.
{"formula": "Ca2GeP2", "space_group": "Cmc2_1", "property": "spontaneous polarisation and its reversal", "method": {"name": "r²SCAN, by the Berry phase along a path from a relaxed non-polar structure, at 0 K", "program": "The DFT code, with our own scripts for that structure, the path, the branch and the barrier", "known_error": "No measurement tests this route's polarisation, but those of 22 ferroelectric phases were typically 28% from the measured ones in our tests."}, "notes": ["The polarisation by this route is the change from the reference, a non-polar structure halfway to the reversed crystal, on the one branch that the Berry phase follows over 6 points of a path from there to the crystal, which are interpolated and not relaxed. It is the charge that this route carries, and one that moves other atoms, or turns whole molecules, can give another size or the opposite sign.", "The reference was relaxed with its symmetry held, and is given with its own axes, origin and order of sites.", "The reference is the top of the path. Another route could be easier.", "The ideal field comes from the path's steepest slope of the energy against the polarisation, with the whole crystal turning over at once. Real crystals switch at far lower fields, by moving the walls between domains, if they don't break down first.", "The search went on to far references, which take a large shear, or a shift of over 1.2 Å for some atom or 0.56 Å as a root mean square.", "References were sought only in the crystal's primitive cell. An antipolar order that needs a larger cell wasn't tried, and could lie far lower, even below the crystal."], "caution": "Some of these results are doubtful; see the notes after them.", "structure": {"cell": {"a": 3.809, "b": 19.024, "c": 6.204}, "sites": [["Ca", "4a", 0, 0.0357, 0], ["Ca", "4a", 0, 0.1952, 0.2978], ["Ge", "4a", 0, 0.3883, 0.1929], ["P", "4a", 0, 0.1872, 0.7817], ["P", "4a", 0, 0.4192, 0.8246]], "relaxed_in": "r²SCAN", "starting_structure": "a calculated one from the Alexandria database"}, "values": {"spontaneous_polarisation_μC_per_cm2": null, "switching_barrier_upper_bound_meV_per_atom": 100, "polar_well_depth_upper_bound_meV_per_atom": 100, "ideal_switching_field_upper_bound_MV_per_cm": 28.7, "polarisation_by_this_route_μC_per_cm2": 46.8, "its_components_along_the_axes_μC_per_cm2": {"c": -46.8}, "quanta_between_branches_μC_per_cm2": {"c": 44.2}, "shifts_along_the_polarisation_Å": {"Ca1": 0.33, "Ca2": 0.03, "Ge": 0.68, "P1": 0.13, "P2": -0.13}, "reference_band_gap_eV": 0.23, "reference_energy_above_the_crystal_meV_per_atom": 100, "reference_structure": {"space_group": "Cmcm", "cell": {"a": 3.754, "b": 19.453, "c": 6.193}, "sites": [["Ca", "4a", 0, 0, 0], ["Ca", "4c", 0, 0.1884, 0.25], ["Ge", "4c", 0, 0.383, 0.25], ["P", "4c", 0, 0.5809, 0.25], ["P", "4c", 0, 0.807, 0.25]]}}, "ground_state": {"method": "r²SCAN", "program": "dft", "energy_above_hull_meV_per_atom": 89, "magnetic_order": "none"}, "notes_on_the_results": {"notes": ["The polarisation is given as this route's and not as the crystal's, since the route breaks covalent bonds of Ge and P, and so doesn't show that a field could reverse the crystal.", "The shifts of the crystal's sites run from the reference to the crystal, and are measured from the mean of the P atoms. The largest shift in any direction is 0.75 Å, of Ca.", "The path has a gap at every point that was calculated.", "A far one, in space group P-1, lies 176 meV per atom above the crystal. It gives no polarisation, since it has no gap, or one under 0.15 eV, in r²SCAN (whose gaps are usually too narrow).", "A far one, in space group Pnnm, lies 211 meV per atom above the crystal. It gives no polarisation, since it has no gap, or one under 0.15 eV, in r²SCAN (whose gaps are usually too narrow).", "The remaining notes are on the crystal's structure and ground state.", "Another structure of this formula, one built by analogy with a form of Ba₂GeP₂, in space group P2_1/c, lies 30 meV per atom below the crystal.", "In r²SCAN, a gap as narrow as this crystal's is often half the real one, or less."]}, "run_times": {"this_property": ["r²SCAN relaxation, 6 runs (10 atoms): from 11 s (135 k-points, 7 steps) to 54 s (384 k-points, 6 steps) on 16 vCPUs, summing to 2.2 min.", "r²SCAN single point, 2 runs (10 atoms): 20 s (200 k-points) and 34 s (392 k-points) on 4 vCPUs (Intel Xeon).", "r²SCAN single point (10 atoms, 384 k-points): 19 s on 16 vCPUs (Intel Xeon).", "r²SCAN single point with band energies (10 atoms, 135 k-points, bands at 99 k-points): 11 s on 16 vCPUs (Intel Xeon).", "r²SCAN single point with band energies, 3 runs (10 atoms, 135 k-points): from 14 s (bands at 6 k-points) to 18 s (bands at 16 k-points) on 4 vCPUs (Intel Xeon), summing to 48 s.", "r²SCAN single point with Berry-phase polarisation, 6 runs (10 atoms, 405 k-points): 30 to 40 s each on 4 vCPUs (Intel Xeon), summing to 3.8 min.", "The learned potential PET-OMat, screening of polarisation-switching paths (10 atoms, 2 paths): 18 s on 4 vCPUs (AMD EPYC).", "Together these used 66 vCPU-minutes."]}}